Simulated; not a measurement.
{"formula": "ZnAs2O4", "space_group": "P2_1/c", "property": "point defect", "of": {"defect": "O vacancy", "site": ["O", "4e", 0.496, 0.2372, 0.6936]}, "method": {"name": "DD-RSH-CAM supercell at one k-point, with the atoms held where r²SCAN+rVV10 left them after a search in PBEsol, and corrected for its size", "program": "VASP 6.6.1, with our DFT code for the band gap and the permittivities, and pydefect 0.10.1 for the correction", "known_error": "Seven anion vacancies' levels were 0.2 eV from measured ones on average."}, "notes": ["Charges from +2 to −2 were calculated, in a supercell of 112 atoms whose images lie 10.0 Å apart. There, at one mean-value k-point, away from Γ, VASP relaxed 16 defect structures with PBEsol, and then, with r²SCAN+rVV10, the best at each charge that the defect held. A relaxation stops, often at its first step in the second functional, once it is predicted to gain under 4 meV more in the first or 8 meV in the second, and that gain is counted. One that runs out of steps may have up to 50 meV left. The size correction (after Kumagai and Oba) uses a static permittivity of 6.7 to 9.8 by axis. Of three sites it is on the one that is lowest at a charge of +2, by 0.14 and 1.02 eV in PBEsol. Its other charges were started only there, and on another site its levels may differ. Of the four sites that O has, only three were calculated.", "In our tests on nine oxides of Zn, Cd or main-group metals, DD-RSH-CAM's gap was always wider than the measured one, by 0.7 eV on average. So this gap may be too wide, and levels may lie nearer one edge or both than is given.", "The remaining notes are on the crystal's structure and ground state.", "The gap in r²SCAN+rVV10 is typically 20 to 30% too narrow, by our tests."], "caution": "Some of these results are doubtful; see the notes after them.", "values": {"host_band_gap_eV": 6.01, "stable_charges": [2, 0, -2], "transition_levels": [{"charges": "+2/0", "above_valence_band_eV": 2.92, "below_conduction_band_eV": 3.09}, {"charges": "0/-2", "above_valence_band_eV": 4.72, "below_conduction_band_eV": 1.29}]}, "structure": {"cell": {"a": 4.531, "b": 4.989, "c": 17.469, "beta": 91.07}, "sites": [["Zn", "4e", 0.2452, 0.0122, 0.2487], ["As", "4e", 0.0094, 0.7267, 0.0906], ["As", "4e", 0.4926, 0.7175, 0.9068], ["O", "4e", 0.0093, 0.2346, 0.8091], ["O", "4e", 0.1097, 0.6204, 0.9117], ["O", "4e", 0.3915, 0.6295, 0.0836], ["O", "4e", 0.496, 0.2372, 0.6936]], "relaxed_in": "r²SCAN+rVV10", "starting_structure": "a measured one from the Crystallography Open Database"}, "ground_state": {"method": "r²SCAN+rVV10", "program": "our DFT code", "energy_above_hull_meV_per_atom": 0, "magnetic_order": "none"}, "notes_on_the_results": {"notes": ["VASP then ran DD-RSH-CAM on five of the defect's structures and on the perfect cell, with the atoms held. Those are the states that were stable in r²SCAN or might become so, and the hybrid hasn't tested any other charge. The valence-band top is the perfect cell's highest level, moved by r²SCAN's step from its k-point to the true top, and the gap of 6.0 eV is DD-RSH-CAM's by our DFT code. DD-RSH-CAM's share of exact exchange falls from 100% at short range to 26% at long range, which is the inverse of the crystal's electronic permittivity, and is half way between at 0.4 Å.", "As the Fermi level rises through the gap, the defect's charge goes from +2 to 0, then −2. (+2/0) lies 2.92 eV above the valence-band top and 3.09 eV below the conduction-band bottom. It takes more than one electron at once (negative U), and there the charge +1 lies 0.16 eV higher. (0/−2) lies 4.72 eV above the valence-band top and 1.29 eV below the conduction-band bottom. It takes more than one electron at once (negative U), and there the charge −1 lies 0.16 eV higher.", "Counting from the valence-band top, the study from r²SCAN+rVV10's energies, in HSE06's gap of 4.8 eV, has (+2/0) at 1.93 eV; (0/−2) at 3.60 eV. That puts (+2/0) 2.91 eV and (0/−2) 1.24 eV below HSE06's conduction-band bottom.", "At a charge of +2, its nearest As (at first 1.76 Å away) moves about 0.75 Å outwards, and its 2 nearest Zn (at first 1.96 Å away) move about 0.65 Å outwards. At a charge of 0, its nearest As (at first 1.76 Å away) moves about 0.4 Å inwards, and its 2 nearest Zn (at first 1.96 Å away) move about 0.25 Å inwards. At a charge of −2, its nearest As (at first 1.76 Å away) moves about 0.85 Å inwards, and its 2 nearest Zn (at first 1.96 Å away) move about 0.15 Å inwards.", "At a charge of +1, DD-RSH-CAM leaves a force of 1.7 eV/Å, net of any in the perfect cell, on an atom of a localised state that misses being stable by 0.16 eV, so that state might gain up to some tenths of an eV by relaxing.", "The remaining notes are on the crystal's structure and ground state.", "An estimate puts this formula's other structure higher. It rests on a stored DFT result in our DFT code's r²SCAN+D4, shifted by a fit to the scale of our DFT code's r²SCAN+rVV10. Only the shift depends on a structure that a learned potential relaxed."]}, "run_times": {"this_property": ["Our DFT code, r²SCAN DFPT permittivity and Born charges with their ground state (28 atoms, 24 k-points, further k-points of its own for the field's response): 60 s on 4 vCPUs (AMD EPYC).", "Our DFT code, RPA@r²SCAN dielectric matrix at one q-point with its ground state (28 atoms, 4 k-points, 1,647 empty bands, 150 eV screening cutoff): 3.3 min on 16 vCPUs (AMD EPYC).", "Our DFT code, DD-RSH-CAM single point (28 atoms, 18 k-points): 81 s on 16 vCPUs (AMD EPYC).", "Our DFT code, DD-RSH-CAM's screened stand-in single point with band energies (28 atoms, 18 k-points, bands at 2 k-points): 2.5 min on 16 vCPUs (Intel Xeon Platinum 8488C).", "Our DFT code, r²SCAN single point, 2 runs (28 atoms): 12 s (24 k-points) and 58 s (96 k-points) on 4 vCPUs (Intel Xeon).", "Our DFT code, r²SCAN single point with band energies, 4 runs (28 atoms): from 17 s (50 k-points, bands at 4 k-points) to 98 s (24 k-points, bands at 32 k-points) on 4 vCPUs, summing to 4.3 min.", "Our DFT code, HSE06 single point with band energies (28 atoms, 18 k-points, bands at 2 k-points): 3.2 min on 16 vCPUs (Intel Xeon Platinum 8124M).", "Our DFT code, r²SCAN DFPT Γ-point phonons, permittivity and Born charges with their ground state (28 atoms, 24 k-points, further k-points of its own for the field's response): 3.6 min on 4 vCPUs (AMD EPYC).", "pydefect, finite-size charge corrections, 20 runs: 3 to 4 s each on 4 vCPUs (AMD EPYC), summing to 65 s.", "Its runs, timed or not, include those on the perfect crystal, and the semilocal search for the defect's structures."]}}